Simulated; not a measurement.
{"step": "Zn–O + H₂ → Zn–H + H–O", "site": "one of the stack's own Zn–O bonds", "place": "0.1 Å into the amorphous InGaZn₄O₇ from interface 2, amorphous InGaZn₄O₇ over amorphous Al₂O₃", "stack": "amorphous Al₂O₃ on amorphous InGaZn₄O₇", "series": ["the reactions of one bond (at Zn58–O113, one of the stack's own Zn–O bonds) in a stack of amorphous Al₂O₃ on amorphous InGaZn₄O₇, by the reagent", "the step X–Y + H₂ → X–H + H–Y (X and Y are the bond's own atoms), at the bonds of one interface in a stack of amorphous Al₂O₃ on amorphous InGaZn₄O₇, at interface 2, amorphous InGaZn₄O₇ over amorphous Al₂O₃"], "model": "The clean cell has 273 atoms and is 11.0 × 11.0 Å in the plane. It repeats 14 Å of amorphous InGaZn₄O₇ and 11 Å of amorphous Al₂O₃, with no vacuum. The periodic stack has 14 Å of amorphous InGaZn₄O₇ and 11 Å of amorphous Al₂O₃, with two abrupt interfaces and no hydrogen. Both glasses were melted and quenched together, with walls to keep their cations from mixing, on the learned potential NEP89, and then annealed on the learned potential PET-MAD, while a restraint kept the layers from polarising along the normal. This one was chosen from 10 that r²SCAN relaxed, by their energies, gaps, built-in fields and odd coordinations. r²SCAN aged it by keeping whichever of 490 local disturbances lowered it, and relaxed its atoms and its period at a fixed area. The disorder of so small a cell leaves a built-in field of about 0.6 V/nm in the amorphous Al₂O₃, in r²SCAN. It is one model of many possible local structures.", "method": "Plane-wave PAW DFT in our DFT code, with waves that fade out about a cutoff of 510 eV and end at 561, the one k-point (¼, ¼, ¼) and 0.01 eV of Gaussian smearing. A model of springs sketched routes for this step, with its possible partners and the sides from which they meet. PET-MAD and another learned potential followed those, and proposed 3 routes. The meta-GGA r²SCAN took a single point at each one's top, and relaxed the ends of each, with all atoms free in a fixed lattice. It ran a climbing-image nudged elastic band of five inner images on 2 of them, and the one with about the lowest top is given, with a preference for the named bonds and for low ends. The screened hybrid HSE06 then relaxed that route's ends and band again. The values in the double range-separated hybrid HISS are single points on HSE06's structures. The values in r²SCAN+rVV10 and the GGA RPBE are single points on r²SCAN's structures. The periodic images of each stage's fitted dipole are removed by this study's own model of layered dielectrics. Every functional's start, top and end were solved with a search for lower electronic states. This is one step at one site of one model, and another mechanism can be lower. The energies have no vibrations, tunnelling or temperature.", "known_errors": "Against 10 measured activation energies of H₂'s reaction with dangling bonds and of the H's loss, with zero-point terms, HSE06 was 0.35 eV off on average (16% of their size). That missed our marks, but beat predicting no change between like cases. The others' mean misses were: HISS 0.36 eV (17%), r²SCAN 0.39 eV (18%). At the Si and Ge of a channel, its barriers counted from H₂ in the gas were on average 0.33 eV too low (21%), and its energies to free an H atom 0.48 eV too high (18%). Some of the measured barriers count from H₂ dissolved in the oxide, which could move that first error by 0.1 eV (6%) either way. Those are all in Si, SiGe, SiC or SiO₂, and no other material's, passivant's or step's energy was checked. In 162 cases drawn at random, a wider search from another seed found a top over 0.1 eV lower in r²SCAN for 11, by up to 1.05 eV (65% of its barrier). In 124 cases, VASP's r²SCAN barrier on the same structures differed by 0.01 eV on average (0.9%).", "conventions": "The reaction energy is the end's less the start's. Each is this route's own local minimum, with the reactants or the products side by side, and their lowest form can lie well under it. Atoms keep their numbers in the clean stack, but for added ones and the site's own H, which follow those, and z runs across the layers. Each near atom is given in one periodic image, so a bond may cross the cell's edge. An IAO charge is an atom's charge in our DFT code's intrinsic atomic orbitals.", "bonds_in_HSE06": {"broken": ["In19–O113", "Zn58–O113", "H274–H275"], "formed": ["In19–H274", "Zn58–H274", "O113–Al156", "O113–H275", "Al193–O236"]}, "barrier_eV": {"HSE06": 0.92, "HISS": 1.0, "r²SCAN": 0.91, "r²SCAN+rVV10": 0.91, "RPBE": 0.92}, "reverse_barrier_eV": {"HSE06": 1.14, "HISS": 1.22, "r²SCAN": 0.97, "r²SCAN+rVV10": 0.96, "RPBE": 0.93}, "reaction_energy_eV": {"HSE06": -0.22, "HISS": -0.22, "r²SCAN": -0.06, "r²SCAN+rVV10": -0.05, "RPBE": -0.01}, "eV over the neutral site alone and H₂ in the gas": {"start": {"HSE06": 0.73, "HISS": 0.7, "r²SCAN": 0.62, "r²SCAN+rVV10": 0.49, "RPBE": 1.08}, "top": {"HSE06": 1.65, "HISS": 1.7, "r²SCAN": 1.52, "r²SCAN+rVV10": 1.4, "RPBE": 1.99}, "end": {"HSE06": 0.52, "HISS": 0.48, "r²SCAN": 0.56, "r²SCAN+rVV10": 0.44, "RPBE": 1.06}}, "agreement_of_the_functionals": {"spread_of_the_barrier": "0.09 eV, or 10% of HSE06's barrier", "all_give_the_reaction_energy_one_sign": true}, "paths": {"HSE06": {"distance_along_it_angstrom": [0.0, 1.02, 2.01, 3.31, 4.94, 6.45, 8.13], "uncorrected_energy_eV": [0.0, 0.07, 0.32, 0.92, 0.51, 0.03, -0.22], "lengths_angstrom": {"In19–O113": [2.22, 2.22, 2.16, 2.25, 2.72, 3.07, 3.67], "In19–H274": [4.16, 4.61, 4.19, 3.51, 2.71, 1.91, 1.89], "Zn58–O113": [2.04, 2.05, 2.33, 2.82, 2.98, 3.19, 3.36], "Zn58–H274": [2.3, 2.39, 2.07, 1.71, 1.65, 1.77, 1.78], "O113–Al156": [3.92, 3.92, 3.82, 3.65, 3.08, 2.69, 2.09], "O113–H275": [3.09, 2.59, 2.06, 1.28, 0.99, 0.96, 0.96], "Al193–O236": [2.4, 2.39, 2.35, 2.29, 2.22, 2.18, 2.09], "H274–H275": [0.76, 0.75, 0.75, 0.94, 1.35, 1.9, 3.06]}}, "r²SCAN": {"distance_along_it_angstrom": [0.0, 1.01, 1.99, 3.35, 5.0, 6.42, 8.12], "uncorrected_energy_eV": [0.0, 0.08, 0.31, 0.9, 0.54, 0.17, -0.06], "lengths_angstrom": {"In19–O113": [2.23, 2.23, 2.18, 2.26, 2.75, 3.05, 3.65], "In19–H274": [4.17, 4.63, 4.2, 3.49, 2.66, 1.92, 1.91], "Zn58–O113": [2.05, 2.05, 2.33, 2.83, 2.99, 3.19, 3.35], "Zn58–H274": [2.3, 2.4, 2.07, 1.7, 1.63, 1.75, 1.74], "O113–Al156": [3.93, 3.92, 3.81, 3.63, 3.06, 2.71, 2.1], "O113–H275": [3.09, 2.6, 2.09, 1.29, 0.99, 0.96, 0.97], "Al193–O236": [2.4, 2.39, 2.36, 2.29, 2.22, 2.18, 2.09], "H274–H275": [0.76, 0.75, 0.75, 0.95, 1.36, 1.86, 3.04]}}}, "hydrogen's_vibrations_in_r²SCAN": {"moving_atoms_with_all_others_held": ["H274", "H275"], "harmonic_modes_per_cm": {"start": [420, 549, 737, 781, 868, 3988], "top": ["621i", 580, 1185, 1377, 1538, 1891], "end": [694, 715, 943, 1006, 1346, 3538], "H₂ in the gas": [4437]}, "zero_point_energy_to_add_eV": {"barrier": {"H": -0.048, "D": -0.034}, "top_over_H₂_in_the_gas": {"H": 0.13, "D": 0.09}, "reverse_barrier": {"H": -0.104, "D": -0.073}, "reaction_energy": {"H": 0.056, "D": 0.039}}}, "rates": {"about": "Estimates as (kT/h) exp(−barrier/kT), with any zero-point term above, and with no entropy or tunnelling. They are for atoms that already lie as at that end, so the supply of a reactant isn't in them. A barrier under 0.15 eV has none, nor has a path with no top between its ends, or an end that is held or that lies over a dip. The isotope ratio is from the harmonic partition functions of the modes above. An error of 0.1 eV is a factor of 18 at 125 °C, and of 6 at 400 °C.", "forward at 125 °C": {"log10_per_second": {"HSE06": 1.9, "HISS": 0.9, "r²SCAN": 2.0, "r²SCAN+rVV10": 2.0, "RPBE": 1.9}, "spread_in_decades": 1.1, "rate_over_that_with_D_for_every_moving_H": 2.1}, "forward at 400 °C": {"log10_per_second": {"HSE06": 6.6, "HISS": 6.0, "r²SCAN": 6.7, "r²SCAN+rVV10": 6.7, "RPBE": 6.6}, "spread_in_decades": 0.7, "rate_over_that_with_D_for_every_moving_H": 1.9}, "reverse at 125 °C": {"log10_per_second": {"HSE06": -0.2, "HISS": -1.2, "r²SCAN": 2.0, "r²SCAN+rVV10": 2.1, "RPBE": 2.5}, "spread_in_decades": 3.7, "rate_over_that_with_D_for_every_moving_H": 2.7}, "reverse at 400 °C": {"log10_per_second": {"HSE06": 5.4, "HISS": 4.8, "r²SCAN": 6.7, "r²SCAN+rVV10": 6.7, "RPBE": 7.0}, "spread_in_decades": 2.2, "rate_over_that_with_D_for_every_moving_H": 2.1}}, "electrons_in_HSE06": {"gap of amorphous InGaZn₄O₇, eV": 2.47, "start": {"iao_charges": {"H274": -0.1, "H275": 0.06, "Zn58": 1.52, "O113": -0.99}}, "top": {"iao_charges": {"H274": -0.28, "H275": 0.15, "Zn58": 1.51, "O113": -0.86}, "localised orbitals over the valence edge of amorphous InGaZn₄O₇": [{"eV": 0.23, "spin": "both", "filling": 1.0, "largest_shares": {"O113": 0.17, "H274": 0.15, "O95": 0.07, "H275": 0.04}}]}, "end": {"iao_charges": {"H274": -0.34, "H275": 0.38, "Zn58": 1.5, "O113": -0.8}}}, "ends_in_HSE06": {"start": [{"atom": "H274", "bonds_angstrom": {"H275": 0.763}}, {"atom": "H275", "bonds_angstrom": {"H274": 0.763}}, {"atom": "Zn58", "bonds_angstrom": {"O242": 1.92, "O95": 1.943, "O113": 2.043, "O235": 2.093}, "bond_angles_degrees": [78.9, 94.5, 98.4, 114.1, 133.6, 139.7]}, {"atom": "O113", "bonds_angstrom": {"Al152": 1.797, "Zn58": 2.043, "In19": 2.219}, "bond_angles_degrees": [101.6, 101.9, 156.3]}], "end": [{"atom": "H274", "bonds_angstrom": {"Zn58": 1.778, "In19": 1.891}, "bond_angles_degrees": [128.1]}, {"atom": "H275", "bonds_angstrom": {"O113": 0.965}}, {"atom": "Zn58", "bonds_angstrom": {"H274": 1.778, "O242": 1.913, "O95": 1.931, "O235": 2.075}, "bond_angles_degrees": [79.4, 95.1, 98.7, 104.5, 144.2, 149.4]}, {"atom": "O113", "bonds_angstrom": {"H275": 0.965, "Al152": 1.782, "Al156": 2.089}, "bond_angles_degrees": [93.2, 109.4, 117.0]}]}, "near_atoms_in_HSE06_angstrom": {"start": {"H275": [-0.84, 1.81, -0.85], "H274": [-0.63, 1.69, -0.13], "O113": [0.41, -0.88, 0.02], "Zn58": [-1.57, -0.4, -0.07], "Al152": [0.93, -0.57, -1.67], "O135": [1.46, 1.09, -1.49], "In20": [2.46, 1.04, 0.52], "In19": [0.61, -1.59, 2.11], "O226": [0.93, 2.41, 1.34], "O95": [-2.17, 0.79, 1.35], "Zn59": [-0.67, 1.73, 2.25], "O242": [-2.09, -2.05, -0.91], "O221": [-0.39, -0.72, -2.86], "O97": [-0.23, 0.09, 3.17], "O235": [-2.82, 0.3, -1.6], "O223": [-0.87, 2.03, -2.6], "O120": [2.66, -0.79, 1.91], "O212": [-1.15, -2.93, 1.54], "Al154": [0.9, 2.42, -2.63], "Al159": [-1.83, 0.53, -3.19], "Al175": [-1.48, -3.45, -0.12], "O129": [2.45, -1.41, -2.27], "Zn43": [-2.91, 2.2, 0.3], "Zn26": [0.0, 3.86, 0.25], "Al170": [-3.46, -1.52, -1.91], "O267": [0.66, 4.05, -1.58], "O68": [-0.05, -4.39, -0.59], "O82": [2.91, -3.31, -0.4], "Al193": [-0.83, -2.17, -3.82], "O141": [-1.9, 4.08, 0.65], "Ga1": [1.54, -4.29, 0.35], "O217": [-3.12, 3.05, -1.44], "Al156": [2.8, -3.13, -2.13], "O236": [-2.93, -1.02, -3.64], "O214": [-1.14, -3.65, -2.9], "Al178": [-2.13, 3.28, -2.94], "O238": [1.74, -4.48, -2.67], "Al191": [-0.03, -5.24, -2.29]}, "top, those over 0.1 Å from the start": {"H275": [0.0, 0.0, 0.0], "H274": [-0.53, 0.77, -0.13], "O113": [0.83, -0.98, -0.01], "Zn58": [-1.9, -0.26, -0.06], "Al152": [1.04, -0.61, -1.78], "O95": [-2.32, 0.87, 1.44], "O129": [2.54, -1.45, -2.37], "Zn43": [-2.97, 2.29, 0.34]}, "end, those over 0.1 Å from the start": {"H275": [0.11, -2.63, -1.64], "H274": [0.07, -0.62, 0.66], "O113": [0.94, -2.24, -1.35], "Al152": [1.2, -0.71, -2.23], "O135": [1.36, 0.86, -1.45], "In19": [0.54, -1.56, 2.24], "O242": [-1.94, -2.05, -0.89], "O221": [-0.32, -0.64, -3.11], "O97": [-0.34, 0.12, 3.31], "Al154": [0.89, 2.35, -2.56], "O129": [2.82, -1.41, -2.59], "Al170": [-3.36, -1.54, -1.88], "O68": [-0.12, -4.52, -0.53], "O82": [3.07, -3.41, -0.39], "Al193": [-0.98, -2.13, -3.92], "Al156": [2.7, -3.09, -2.08], "O236": [-2.79, -1.11, -3.65]}}, "other_routes_in_r²SCAN": ["Its top lies 0.00 eV over the given one's."], "run_times": ["r²SCAN relaxation in our DFT code (273 atoms): 41 s on 16 vCPUs (AMD EPYC).", "r²SCAN single point with a search for lower states in our DFT code, 4 runs (273 to 275 atoms): 156 to 222 s each on 16 vCPUs (AMD EPYC, Intel Xeon).", "sketches of the reaction's routes from a model of springs: 6 s on 2 vCPUs (AMD EPYC).", "searches for saddles and their ends with a learned potential, and not DFT (275 atoms): 149 s on one shared H100.", "r²SCAN single point in our DFT code, 3 runs (275 atoms): 66 to 118 s each on 16 vCPUs (Intel Xeon).", "r²SCAN relaxation of a reaction's end in our DFT code, 6 runs (275 atoms): 147 to 208 s each on 16 vCPUs (AMD EPYC, Intel Xeon).", "search of the reaction's routes with the learned potential PET-MAD (275 atoms): 523 s on 16 vCPUs (Intel Xeon).", "r²SCAN elastic band in our DFT code, 2 runs (275 atoms): 1,522 to 1,774 s each on 16 vCPUs (AMD EPYC, Intel Xeon).", "HSE06 relaxation in our DFT code (273 atoms): 400 s on 16 vCPUs (AMD EPYC).", "HSE06 single point with a search for lower states in our DFT code (273 atoms): 607 s on 32 vCPUs (AMD EPYC).", "HSE06 relaxation of a reaction's end in our DFT code, 2 runs (275 atoms): 15 s each on one H200.", "HSE06 elastic band in our DFT code (275 atoms): 152 s on one H200.", "HSE06 single point with a search for lower states in our DFT code, 3 runs (275 atoms): 35 to 42 s each on one H200.", "HISS single point with a search for lower states in our DFT code, 3 runs (275 atoms): 52 to 56 s each on one H200.", "HISS single point with a search for lower states in our DFT code (273 atoms): 625 s on 32 vCPUs (AMD EPYC).", "RPBE single point with a search for lower states in our DFT code, 4 runs (273 to 275 atoms): 86 to 134 s each on 16 vCPUs (AMD EPYC, Intel Xeon).", "r²SCAN+rVV10 single point with a search for lower states in our DFT code, 4 runs (273 to 275 atoms): 130 to 228 s each on 16 vCPUs (AMD EPYC, Intel Xeon).", "r²SCAN displacements of hydrogen in our DFT code, 3 runs (275 atoms): 308 to 350 s each on 16 vCPUs (AMD EPYC)."]}